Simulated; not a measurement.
{"formula": "Fe2Rh9Ir", "space_group": "P4/mmm", "property": "magnetic ground state among collinear orders", "method": {"name": "r²SCAN", "program": "dft", "known_error": "On metals of V to Ni other than oxides and halides in our tests, it told rightly whether a magnet has a net moment or is an antiferromagnet in 82 of 96, made strong magnets' net moments 14% too large on average, and gave moments to 13 of 22 that have no magnetic order. Its competing phases and elements may have used any of our builds. Put on one zero, their energies agreed within 0.13 meV per atom in nine of ten, but about one magnetic run in fifty ended in another state."}, "notes": ["The moments are spins alone, and a site's is that within a sphere whose radius is about 0.4 of its atom's shortest bond.", "A label such as Rh3 counts that element's sites, in the structure's order.", "The values with spin–orbit coupling rest on a further run, with no atom moved and the spins started along c. All the others leave it out.", "r²SCAN puts the magnetic metals Cr, Fe and Co too low in energy beside many of their compounds, so one that has been made can seem unstable, most of all where that element is among its competing phases.", "Plain r²SCAN's moments in the antiferromagnetic metals that we tested were about right where the measured ones are large, but 1 to 2 μB too high where those are about 2 μB or less. Plain r²SCAN also gives moments, small or large, to many metals that have no magnetic order."], "caution": "Some of these results are doubtful; see the notes after them.", "values": {"magnetic_order": "antiferromagnetic", "kind_of_order_is_decided_in_this_method": true, "net_moment_μB_per_formula_unit": 0.0, "site_moments_μB": {"Fe": [3.39, -3.39], "Rh3": [0.31, -0.31], "Rh4": [0.19, -0.19]}, "with_spin_orbit": {"sizes_of_spin_moments_μB": {"Fe": 3.38, "Rh": {"from": 0.0, "to": 0.29}}}, "without_it_on_the_same_k_points": {"sizes_of_spin_moments_μB": {"Fe": 3.38, "Rh": {"from": 0.0, "to": 0.3}}}, "list_of_orders": [{"order": "the ground state's order (spins opposed in all of the Fe–Fe pairs at 3.70 Å, none at 3.79 Å and all at 7.69 Å)", "energy_meV_per_magnetic_atom": -5.7}, {"order": "spins opposed in none of the Fe–Fe pairs at 3.70 Å, none at 3.79 Å and all at 7.69 Å", "energy_meV_per_magnetic_atom": -2.9}, {"order": "spins opposed in all of the Fe–Fe pairs at 3.70 Å, none at 3.79 Å and none at 7.69 Å", "energy_meV_per_magnetic_atom": -2.6}, {"order": "parallel spins", "energy_meV_per_magnetic_atom": 0}]}, "structure": {"cell": {"a": 3.791, "c": 11.36}, "sites": [["Fe", "2g", 0, 0, 0.338], ["Rh", "1c", 0.5, 0.5, 0], ["Rh", "2e", 0, 0.5, 0.5], ["Rh", "2h", 0.5, 0.5, 0.3339], ["Rh", "4i", 0, 0.5, 0.1671], ["Ir", "1a", 0, 0, 0]], "relaxed_in": "r²SCAN", "starting_structure": "a calculated one from the Alexandria database"}, "ground_state": {"method": "r²SCAN", "program": "dft", "energy_above_hull_meV_per_atom": 25}, "notes_on_the_results": {"notes": ["By their coarse meshes of k-points, the list's energies can be several meV off.", "Spins are opposed in all of the Fe–Fe pairs at 3.68 Å and in none at 3.79 Å. The spins form alternating (001) layers, 3.7 to 7.7 Å apart.", "This is the lowest state found from 15 collinear starts. The list's distances and energies, per Fe, are from rougher runs with fewer k-points, on the structure relaxed from parallel spins. With the two compared states relaxed and with the full k-points, this state lies 5.8 meV per Fe below parallel spins. The list leaves out further states, from +10.1 up."]}}